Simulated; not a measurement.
{"formula": "SbOF3", "space_group": "P-1", "property": "band gap", "method": {"name": "HSE06, without phonons or spin–orbit coupling, but for the values that name the coupling", "program": "dft"}, "notes": ["The change that spin–orbit coupling makes to the gap is from HSE06 made self-consistent with it.", "Coordinates of k are in the reciprocal axes of the conventional cell."], "caution": "The crystal's structure or ground state is in some doubt; see the notes after the results.", "structure": {"cell": {"a": 5.428, "b": 7.787, "c": 8.277, "alpha": 95.44, "beta": 115.02, "gamma": 100.42}, "sites": [["Sb", "2i", 0.0284, 0.0281, 0.2103], ["Sb", "2i", 0.0877, 0.3159, 0.5736], ["O", "2i", 0.0314, 0.7688, 0.6785], ["O", "2i", 0.1288, 0.8903, 0.3969], ["F", "2i", 0.0641, 0.8587, 0.0159], ["F", "2i", 0.184, 0.4475, 0.8003], ["F", "2i", 0.2336, 0.559, 0.5192], ["F", "2i", 0.3437, 0.1038, 0.9061], ["F", "2i", 0.4011, 0.1293, 0.2699], ["F", "2i", 0.4458, 0.2766, 0.6463]], "relaxed_in": "r²SCAN+rVV10", "starting_structure": "a calculated one from the Alexandria database"}, "values": {"band_gap_eV": 4.9, "gap_type": "indirect", "valence_top_at": "zone-boundary point k = (0, 0.5, 0)", "conduction_bottom_at": "Γ", "least_direct_gap_eV": 4.95, "least_direct_gap_at": "Γ", "band_gap_with_spin_orbit_eV": 4.9, "least_direct_gap_with_spin_orbit_eV": 4.96}, "ground_state": {"method": "r²SCAN+rVV10", "program": "dft", "energy_above_hull_meV_per_atom": 33, "band_gap_eV": 3.66, "band_gap_with_spin_orbit_eV": 3.67, "magnetic_order": "none"}, "notes_on_the_results": {"notes": ["The remaining notes are on the crystal's structure and ground state.", "The crystal's relaxation moved far from the starting structure.", "Another structure of this formula, one built by analogy with a form of IOF₃, in space group P2_12_12_1, whose strongest bonds, judged by their lengths, form a three-dimensional network, lies 27 meV per atom below the crystal."], "on_the_method": {"known_error": "In our tests on crystals other than halides to which it gave 4 to 6 eV, HSE06 missed 14 measured band gaps by 0.4 eV on average, nearly always too narrow, and 28 edges of absorption by as much, either way."}}, "run_times": {"this_property": ["HSE06 single point with band energies, 2 runs (20 atoms): 19 s (18 k-points, bands at 6 k-points) and 20 s (12 k-points, bands at 1 k-point) on 16 vCPUs (AMD EPYC).", "HSE06+SOC single point with band energies (20 atoms, 12 k-points, bands at 1 k-point): 1.7 min on 16 vCPUs (AMD EPYC).", "Together these used 38 vCPU-minutes."]}}